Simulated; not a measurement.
{"formula": "HfCu2P2", "space_group": "P-3m1", "property": "Seebeck coefficient against doping and temperature", "of": {"carriers": "holes"}, "method": {"name": "Boltzmann equation at a constant relaxation time, on r²SCAN's bands with spin–orbit coupling", "program": "The DFT code and BoltzTraP2 26.3.1", "known_error": "In our tests on six undoped semimetals at 300 K, it had the wrong sign in four, and missed the measured coefficients by 9 to 177 μV/K. In later tests with the DFT code on ScAs and WSi₂, whose bands overlap by over 1 eV, it had the right signs, and missed their small coefficients by up to 7 μV/K. Our only test on a doped crystal whose bands overlap by over 0.1 eV in r²SCAN was Cu₃SbSe₄, which is really a semiconductor, and there it missed measured coefficients by up to 340 μV/K."}, "notes": ["Each mass is that of one parabolic band with as many holes and the same conductivity or Seebeck coefficient. Those are of the holes alone, and count the undoped crystal's own among them.", "The values without an axis are for grains of all orientations side by side.", "While one sign of carrier conducts, the coefficient depends on how the relaxation time changes with energy, and not on its length. The second set of values has scattering in proportion to the density of states, which in doped crystals missed measurements by more, nearly always falling short, and sometimes had the wrong sign. Among undoped semimetals it had the measured sign in CoSi, NbP, NbAs, TaAs and ScAs, but on r²SCAN's bands not in Fe₂VAl.", "Doping only moves the Fermi level in the static crystal's bands, which is crude at 10²¹ per cm³. Phonon drag and polarons are left out, and whether the crystal can be so doped or so heated isn't calculated."], "caution": "Some of these results are doubtful; see the notes after them.", "structure": {"cell": {"a": 3.782, "c": 6.134}, "sites": [["Hf", "1a", 0, 0, 0], ["Cu", "2d", "1/3", "2/3", 0.3646], ["P", "2d", "1/3", "2/3", 0.7527]], "relaxed_in": "r²SCAN", "starting_structure": "a calculated one from the Materials Project"}, "values": {"net_doping_per_cm3": [1e+18, 1e+19, 1e+20, 1e+21], "seebeck_coefficient_microvolt_per_K": {"300 K": [-3, -3, -3, 4], "600 K": [-4, -4, -3, 9], "900 K": [-4, -4, -2, 14]}, "seebeck_coefficient_with_scattering_by_density_of_states_microvolt_per_K": {"300 K": [2, 2, 2, 4], "600 K": [6, 6, 6, 10], "900 K": [12, 12, 12, 14]}, "seebeck_coefficient_by_axis_microvolt_per_K": {"a": {"300 K": [1, 1, 2, 10], "600 K": [3, 3, 5, 19], "900 K": [6, 6, 8, 26]}, "c": {"300 K": [-9, -9, -9, -7], "600 K": [-15, -15, -15, -10], "900 K": [-18, -18, -18, -9]}}, "conductivity_over_relaxation_time_1e18_per_ohm_m_s": {"300 K": [130, 130, 130, 130], "600 K": [130, 130, 130, 140], "900 K": [140, 140, 140, 140]}, "conductivity_over_relaxation_time_by_axis_1e18_per_ohm_m_s": {"a": {"300 K": [110, 110, 120, 130], "600 K": [120, 120, 120, 130], "900 K": [120, 120, 120, 140]}, "c": {"300 K": [160, 160, 160, 140], "600 K": [160, 160, 160, 140], "900 K": [160, 160, 160, 140]}}, "undoped_seebeck_coefficient_microvolt_per_K": {"300 K": -3, "600 K": -4, "900 K": -4}, "undoped_seebeck_coefficient_with_scattering_by_density_of_states_microvolt_per_K": {"300 K": 2, "600 K": 6, "900 K": 12}, "undoped_seebeck_coefficient_by_axis_microvolt_per_K": {"a": {"300 K": 1, "600 K": 3, "900 K": 6}, "c": {"300 K": -9, "600 K": -15, "900 K": -18}}, "undoped_conductivity_over_relaxation_time_1e18_per_ohm_m_s": {"300 K": 130, "600 K": 130, "900 K": 140}, "undoped_conductivity_over_relaxation_time_by_axis_1e18_per_ohm_m_s": {"a": {"300 K": 110, "600 K": 120, "900 K": 120}, "c": {"300 K": 160, "600 K": 160, "900 K": 160}}, "undoped_carriers_of_each_sign_per_cm3": {"300 K": 6.2e+20, "600 K": 6.5e+20, "900 K": 7.1e+20}, "fermi_level_below_the_valence_band_top_eV": {"300 K": [0.55, 0.55, 0.56, 0.71], "600 K": [0.55, 0.55, 0.57, 0.71], "900 K": [0.56, 0.56, 0.57, 0.71]}, "conductivity_mass_in_electron_masses": {"300 K": [0.26, 0.26, 0.27, 0.32], "600 K": [0.27, 0.27, 0.27, 0.32], "900 K": [0.28, 0.28, 0.28, 0.33]}, "seebeck_mass_in_electron_masses": {"300 K": [0.52, 0.52, 0.53, 0.75], "600 K": [0.57, 0.57, 0.58, 0.73], "900 K": [0.61, 0.61, 0.62, 0.73]}, "highest_power_factor_over_relaxation_time_1e10_W_per_m_K2_s": {"300 K": 0.23, "600 K": 1.0, "900 K": 2.8}, "doping_at_that_power_factor_per_cm3": {"300 K": 1e+21, "600 K": 1e+21, "900 K": 1e+21}, "seebeck_coefficient_at_that_power_factor_microvolt_per_K": {"300 K": 4, "600 K": 9, "900 K": 14}, "overlap_of_these_bands_eV": 0.86}, "ground_state": {"method": "r²SCAN", "program": "dft", "energy_above_hull_meV_per_atom": 0, "magnetic_order": "none"}, "notes_on_the_results": {"notes": ["The undoped crystal's own electrons and holes change the coefficient by 10 μV/K or more up to 10²¹ per cm³ at 300 K, up to 10²¹ at 600 K and up to 10²¹ at 900 K, and the second set's often at heavier doping and lower temperature too. Those values, of which some even have their sign reversed, hang on the overlap, and on giving electrons and holes the same relaxation time. r²SCAN can close a real gap.", "The bands have an overlap of 0.86 eV, against an overlap of 0.80 eV without spin–orbit coupling. A narrow gap or an overlap can change much with the method, and these results with it.", "Within 0.3 eV of their top, the valence bands have maxima at Γ (one valley), at a point near k = (0, 0, 0.07) (2 valleys, 0.20 eV lower) and at a point near k = (0.05, 0.05, 0) (one valley, 0.26 eV lower). Here k is in the reciprocal axes of the conventional cell. Valleys with a barrier of under 15 meV between them count as one.", "BoltzTraP2 interpolated the bands from 568 k-points that symmetry leaves distinct, and misses further points in and around the overlap by about 10 meV.", "If the real crystal has a gap, even HSE06 may leave it too narrow or closed, since the structure was relaxed without one, which can move the bonds that set it.", "The undoped values hang on the overlap, and the coefficient above all on the assumption that electrons and holes have the same relaxation time. At 300, 600 and 900 K the two sets disagree even in its sign, so the bands alone don't settle it.", "The highest power factor is sought among the dopings of 10¹⁷ to 10²¹ per cm³ that give the coefficient the carriers' own sign, and leave the Fermi level within 0.5 eV of the overlap. At 300, 600 and 900 K it is still rising at one of those limits. At 300, 600 and 900 K its coefficient is under 100 μV/K in size, so the carriers' own conduction of heat would leave a poor thermoelectric."]}, "run_times": {"this_property": ["r²SCAN+SOC single point with band energies, 3 runs (5 atoms, 847 k-points): from 10 s (bands at 72 k-points) to 22 s (bands at 250 k-points) on 16 vCPUs (AMD EPYC), summing to 51 s.", "BoltzTraP2, band interpolation and Boltzmann transport (5 atoms, 6 bands, 568 irreducible k-points): 10 s on 4 vCPUs (AMD EPYC).", "BoltzTraP2, band interpolation and search for valleys (5 atoms, 6 bands, 568 irreducible k-points): 7 s on 4 vCPUs (AMD EPYC).", "Together these used 15 vCPU-minutes."]}}